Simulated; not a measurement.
{"formula": "VCo2Ir", "space_group": "P4/mmm", "property": "phonon-limited electrical resistivity", "method": {"name": "An attempt at harmonic phonons and their coupling to the electrons by linear response in r²SCAN, without spin–orbit coupling, and then at the Boltzmann equation, whose result our own script scales to the converged plasma energy", "program": "dft", "known_error": "In our tests it gave 0.35 to 1.6 times the measured resistivities of 37 compounds, and typically 0.85 times."}, "notes": ["Co and Ir are ordered here on sites with like surroundings, over which a real sample may mix them at random. The resistivity is the ordered model's. Scattering by disorder is left out, and can far outweigh the phonons', so the disordered alloy's may be many times higher.", "Spin–orbit coupling is left out, which may matter with Ir.", "The remaining notes are on the crystal's structure and ground state.", "r²SCAN puts the magnetic metals Cr, Fe and Co too low in energy beside many of their compounds, so one that has been made can seem unstable, most of all where that element is among its competing phases.", "r²SCAN can give a metal moments that are too large, or that the real one lacks, and can choose the wrong order."], "caution": "Some of these results are doubtful; see the notes after them.", "structure": {"cell": {"a": 3.624, "c": 3.666}, "sites": [["V", "1a", 0, 0, 0], ["Co", "2e", 0, 0.5, 0.5], ["Ir", "1c", 0.5, 0.5, 0]], "relaxed_in": "r²SCAN", "starting_structure": "a calculated one from the Alexandria database"}, "values": {"resistivity_300K_microohm_cm": null}, "ground_state": {"method": "r²SCAN", "program": "dft", "energy_above_hull_meV_per_atom": 79, "magnetic_order": "ferrimagnetic"}, "notes_on_the_results": {"notes": ["No value is given. The ground state has moments, which a run in PBEsol didn't keep, and this calculation is of the crystal without them.", "The run's numbers follow all the same. They may be far off.", "The DFT code relaxed the crystal again in r²SCAN, where its volume is 2.8% smaller. Linear response gave its harmonic phonons and their coupling to the electrons, on a mesh that stands for a supercell 12 Å wide. The electrons' smearing of 0.4 eV, with which the phonons were calculated, can hide a weak charge-density wave. For the sums over the Fermi surface, the phonons and their coupling were interpolated onto a much denser mesh.", "By the Boltzmann equation, phonons give a perfect crystal 12.0 μΩ cm at 300 K, as the inverse of its mean conductivity. It is 13.7 in the plane of a and b, and 9.56 along c.", "Carriers, in r²SCAN: a plasma energy of 4.61 eV, 0.52 states per eV per atom at the Fermi level, and a root mean square speed of 0.43 × 10⁶ m/s. The plasma energy is a root mean square over directions. It is 4.34 in the plane of a and b, and 5.11 along c. The density of states is averaged over much less than 0.1 eV, and a mean over that range differs from it.", "Scattering: λ = 0.23, and λ_tr = 0.23 with each collision counted by how much it turns the current. Half of λ_tr comes from phonons under 25.7 meV. The lifetime, by Drude's formula, is 19.2 fs.", "In μΩ cm, the resistivity is 1207 λ_tr over the square of the plasma energy in eV, times 0.92 for how fully 300 K excites the phonons, and times 0.98 for the rest: the current favours the states that scatter least, and the bands change within kT of the Fermi level. With only the temperature and the phonons' excitation changed, as in Ziman's formula, it rises by 0.387% per K at 300 K, and falls to 1.23 μΩ cm at 77 K, where that formula errs high. Half of the resistivity at 77 K comes from phonons under 20.7 meV.", "The mean free path, weighted by the current, is 10.6 nm. A square wire 8 nm wide along c, the best of three directions at right angles, would have 21.1 μΩ cm, if its walls scatter every electron diffusely. Wires in other directions may differ: in our two tests on cubic metals, they gave up to 7% more in NiAl, and about twice as much in ReO₃.", "By Drude's formula, the resistivity is scaled from the plasma energy on the Fermi surface's mesh to the converged one. The mean free path isn't scaled, and its change with the mesh isn't given. With an eighth of the points on the mesh for the Fermi surface, the resistivity comes out within 1%, and the wire's differs by under 1%. The full mesh's density of states is within 3% of the converged one. The phonons' own mesh wasn't refined."]}, "run_times": {"this_property": ["r²SCAN single point (4 atoms, 200 k-points): 5 s on 4 vCPUs (Intel Xeon).", "r²SCAN relaxation (4 atoms, 700 k-points, 6 steps): 15 s on 4 vCPUs (Intel Xeon).", "r²SCAN relaxation (4 atoms, 4,394 k-points, 4 steps): 9 s on 16 vCPUs (Intel Xeon).", "r²SCAN DFPT electron–phonon coupling with its ground state, Boltzmann resistivity and Eliashberg equations (4 atoms, 864 k-points, 32-point q-mesh, 10,976-point fine k- and q-mesh): 21 min on 16 vCPUs (Intel Xeon).", "Together these used 5.7 vCPU-hours."]}}